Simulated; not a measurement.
{"formula": "Cs5AmO6", "space_group": "C2/m", "property": "band gap", "method": {"name": "HSE06, without phonons or spin–orbit coupling", "program": "our DFT code", "known_error": "We have no test on such magnets, and in our tests on four magnetic dioxides of actinides HSE06 missed the measured gap by 0.3 eV on average."}, "notes": ["The least direct gap is taken within one spin.", "With americium this gap may depend on the code: in our one test, of its diiodide, VASP's was 0.4 eV narrower than our DFT code's.", "Spin–orbit coupling, which is left out, splits a partly filled f shell, and may change this gap markedly.", "Coordinates of k are in the reciprocal axes of the conventional cell.", "The remaining notes are on the crystal's structure and ground state.", "Nearly all the compounds of Am from which the hull is built are copies of like elements' compounds, so a missing competing phase is likelier than usual.", "A partly filled 5f shell has several states in r²SCAN, and a calculation can end in one that is up to 0.1 eV per atom above the lowest, with another gap and another ranking of the magnetic orders. In our tests against measurement, r²SCAN bound trivalent americium too weakly, by about 0.8 eV for each Am atom, and tetravalent by 0.4. So it can make americium divalent where it really isn't.", "r²SCAN puts the filled 5f levels of americium too high and the empty ones too low, so the real gap may be much wider than r²SCAN's, as it was by 1.5 to 2 eV in our tests of three dioxides.", "r²SCAN can choose the wrong magnetic order, or give one to a crystal that really has none."], "caution": "The crystal's structure or ground state is in some doubt; see the notes after the results.", "structure": {"cell": {"a": 7.108, "b": 12.308, "c": 6.861, "beta": 109.79}, "sites": [["Cs", "2a", 0, 0, 0], ["Cs", "4g", 0, 0.335, 0], ["Cs", "4h", 0, 0.1664, 0.5], ["Am", "2d", 0, 0.5, 0.5], ["O", "4i", 0.3304, 0, 0.6898], ["O", "8j", 0.1769, 0.3849, 0.682]], "relaxed_in": "r²SCAN", "starting_structure": "a guess, made by putting other elements into another crystal's structure, with its cell estimated from like compounds, by learned potentials and a fit to DFT's volumes"}, "values": {"band_gap_eV": 1.88, "gap_type": "indirect", "valence_top_at": "zone-boundary point k = (0, 1, 0)", "conduction_bottom_at": "zone-boundary point k = (0, 0, 0.5)", "least_direct_gap_eV": 1.98, "least_direct_gap_at": "zone-boundary point k = (0, 1, 0)", "band_gap_with_spin_orbit_eV": null}, "ground_state": {"method": "r²SCAN", "program": "our DFT code", "energy_above_hull_meV_per_atom": 0, "band_gap_eV": 0.5, "band_gap_with_spin_orbit_eV": 1.27, "magnetic_order": "ferromagnetic", "kind_of_order_is_decided_in_this_method": false}, "notes_on_the_results": {"notes": ["Both edges belong to the majority spin.", "HSE06 with spin–orbit coupling isn't set up here for magnets. The change that the coupling makes in r²SCAN would leave a gap of 2.65 eV, but what it does to this partly filled shell there needn't hold in HSE06.", "The remaining notes are on the crystal's structure and ground state.", "The ground state's moments on americium are the spins alone, without the orbital moments that spin–orbit coupling brings. The real moments on americium, and their order, may be quite different, or they may vanish.", "The magnetic order is undecided, since the lowest states are too close to rank with confidence.", "The gap depends on the order: in r²SCAN and on the same k-points, another state, with opposed spins and no net moment, has a gap that is 0.08 eV wider.", "Spin–orbit coupling takes the ground state's largest spin moment from 2.48 to 0.23 μB."]}, "run_times": {"this_property": ["Our DFT code, HSE06 single point with band energies (12 atoms, 3×3×3 k-mesh, bands at 8 k-points, spin-polarised): 9.2 min on 16 vCPUs (Intel Xeon).", "Our DFT code, PBEsol+U single point, 5 runs (12 atoms, 12 k-points, spin-polarised): 13 to 75 s each on 4 vCPUs (Intel Xeon), summing to 2.9 min.", "Our DFT code, PBEsol+U search for the lowest filling of the orbitals (12 atoms, 12 k-points, spin-polarised, light settings): 1.9 min on 4 vCPUs (Intel Xeon).", "Our DFT code, HSE06 single point (12 atoms, 3×3×3 k-mesh, spin-polarised): 3.2 min on 16 vCPUs (AMD EPYC).", "Together these used 3.6 vCPU-hours."]}}